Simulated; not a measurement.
{"property": "core-level binding energies and their shifts (XPS)", "surface": "bare Mo(110)", "species": "What this step leaves on the surface.", "step": "Dissociative adsorption, on bare Mo(110): BH₃ monomer dissociates at its bond to H", "equation": "BH₃ → BH₂* + H*", "notation": "A star marks what is bound to the surface. BH₃ arrives as a monomer. Such compounds can form dimers or chains, and the energies leave out what it takes to part those.", "molecules": ["BH₃, borane"], "structure_from": "r²SCAN+rVV10 in our DFT code relaxed it, after a search with a learned potential. In that functional the step's energy is -3.49 eV, where a negative one is downhill. That doesn't show that the step occurs, and the product may have lower forms.", "series": ["Core levels after a step on several surfaces: BH₃ monomer dissociates at its bond to H, changing the surface", "Core levels after a step on bare Mo(110): BL₃ dissociates at its bond to L, changing the ligand L"], "slab": "The slab was cut from the bulk crystal, with 4 atomic layers. The lowest 2 are held at the bulk's places. Here its cell has 64 Mo, B and 3 H in all, on 1.12 nm², which makes 0.89 of the added species per nm².", "definition": "A binding energy is the energy that takes one electron out of that atom's core shell, with the other electrons relaxed and the nuclei held, as in the main line of an X-ray photoelectron spectrum (XPS). It counts from the Fermi level. For a shift from a gas, the clean face's work function is added. A shift is this line less the other, so that a positive one is a higher binding energy. Its initial-state part is the change in the depth of the shell's Kohn–Sham level without a hole, and its final-state part is the rest, which is negative where the hole is better screened. Satellites, multiplets and vibrations are left out.", "method": "Plane-wave PAW DFT in VASP 6.6.1, in r²SCAN, RPBE and PBEsol, all on that one structure, with a cutoff of 450 eV, real-space projectors, Gaussian smearing of 0.15 eV, a Γ-centred 3×3 mesh, and the Coulomb kernel cut off across the vacuum. The PAW files are Mo_sv, B and H. Each energy is the difference of two self-consistent total energies, with and without the hole (ΔSCF). The hole is spherical and has no spin, and the rest of the core is frozen. The runs have no spin. The electron goes to the Fermi level. Our own classical correction, for a charge and its mirror image with the calculated dipole, takes out the repulsion of the hole's periodic images. Charges are Bader's, from critic2, and count the hole's own. They're only a rough guide to a shift, since a hole makes its atom's basin swell, and the border between two atoms of one element moves easily. So a species' gain of Bader electrons overstates what the hole draws from the slab, most of all where its atom is bonded to the surface. A bond here is a distance within about 0.4 Å of the sum of two covalent radii.", "scale": "The calculation gives only differences, so each functional is made to match one measured line of each element, which no shift depends on: B 1s at 199.98 eV in BCl3 gas (as given by Beach, 1985); Mo 3d5/2 at 227.9 eV from the Fermi level in molybdenum (as given by the X-Ray Data Booklet).", "known_errors": "Our lab check was on faces of metals, clean and with atoms or small molecules. r²SCAN missed 19 measured shifts of the substrate's own top atoms by 0.07 eV on average, or 20% of their mean size (RPBE by 0.06 eV and PBEsol by 0.06 eV), and by 0.1 at most, and had the right sign in 15 of the 15 of 0.2 eV or more. It missed 34 binding energies by 0.20 eV on average, or 0.05% (RPBE by 0.26 eV and PBEsol by 0.27 eV), and by 0.7 at most. In a change of those from one species or surface to another it missed by 0.29 eV, or 23% of the changes' mean size. That met our own marks. It had no case like this one, with such a species on this sort of substrate, so these values' errors may be larger. On the molecules by which we chose the PAW files, r²SCAN's shifts differed on average from those of all-electron PySCF, whose whole core relaxes, by 0.10 eV for B (3%; 5 molecules; 0.12 eV in the final-state part alone) and 0.17 eV for Mo (3%; 4 molecules; 0.04 eV in the final-state part alone). In tests on Al, Cu or Ru, a line moved by 0.02 eV on average and 0.07 at most with the holes twice as far apart, at the same coverage (6 holes, in PBEsol); by 0.01 eV on average and 0.02 at most with a finer k-mesh (6 holes, in PBEsol); by 0.04 eV on average and 0.14 at most with a cutoff of 600 eV and exact projectors (6 holes, in r²SCAN). At the top of a tall species the holes' distance moved one by 0.11 eV. No thicker slab of a metal was tested. No shift of a surface species from a free molecule was checked against measurements, and such a one also has the error of the face's vacuum level. The lines are for this coverage, and include the field of the species in the other cells. In three PBEsol tests outside metals, a quarter of the coverage moved a line by 0.14 to 0.37 eV, or 14 to 27% of the species' change to the vacuum level. A line also depends on its structure: bonds 0.02 Å shorter moved one molecule's Hf 4f by 0.22 eV.", "substrate": {"about": "Its own lines are of a hole in a supercell of 64 atoms of the bulk crystal, at the slab's calculated lattice. The scales' crystals have lattices of their own, so even a pure metal's line can differ a little from the one that sets its scale.", "binding_energy_eV": {"Mo 3d5/2": {"r²SCAN": 227.9, "RPBE": 227.9, "PBEsol": 227.9}}, "clean_face's_work_function_eV": {"r²SCAN": 4.63, "RPBE": 4.45, "PBEsol": 4.74}, "work_function_with_the_species_in_r²SCAN_eV": 4.55}, "lines": [{"line": "B 1s", "atom": "B1", "which_is": "B in BH2, bonded to 2 H, and to 4 Mo of the surface", "atoms_like_it_with_itself": 1, "bond_lengths_ang": {"H": [1.24, 1.24], "surface Mo": [2.14, 2.14, 2.65, 2.67]}, "height_over_the_clean_face's_outermost_heavy_atom_ang": 1.5, "binding_energy_eV": {"r²SCAN": 188.09, "RPBE": 188.52, "PBEsol": 188.49}, "shifts": [{"from": "free BH3's B bonded to 3 H", "eV": {"r²SCAN": -5.12, "RPBE": -5.25, "PBEsol": -4.96}, "initial-state_part_in_r²SCAN_eV": 0.24, "final-state_part_in_r²SCAN_eV": -5.36}], "in_r²SCAN": {"bader_charge_without_and_with_the_hole_e": [0.4, -0.91], "species'_gain_of_bader_electrons_with_the_hole": 1.1, "correction_for_the_hole's_images_already_included_eV": 0.0}}, {"line": "Mo 3d5/2", "atom": "Mo2", "which_is": "surface Mo bonded to H and 10 Mo, and to B of the species", "atoms_like_it_with_itself": 3, "bond_lengths_ang": {"H": [2.09], "Mo": "2.71 to 3.20", "species B": [2.14]}, "height_over_the_clean_face's_outermost_heavy_atom_ang": 0.1, "binding_energy_eV": {"r²SCAN": 227.84, "RPBE": 227.82, "PBEsol": 227.82}, "shifts": [{"from": "the substrate's own line", "eV": {"r²SCAN": -0.06, "RPBE": -0.07, "PBEsol": -0.08}, "initial-state_part_in_r²SCAN_eV": 0.0, "final-state_part_in_r²SCAN_eV": -0.06}], "in_r²SCAN": {"bader_charge_without_and_with_the_hole_e": [0.18, -0.29], "correction_for_the_hole's_images_already_included_eV": 0.0}}, {"line": "Mo 3d5/2", "atom": "Mo3", "which_is": "surface Mo bonded to H and 10 Mo", "atoms_like_it_with_itself": 2, "bond_lengths_ang": {"H": [2.03], "Mo": "2.66 to 3.15"}, "height_over_the_clean_face's_outermost_heavy_atom_ang": 0.0, "binding_energy_eV": {"r²SCAN": 227.73, "RPBE": 227.71, "PBEsol": 227.71}, "shifts": [{"from": "the substrate's own line", "eV": {"r²SCAN": -0.17, "RPBE": -0.19, "PBEsol": -0.18}, "initial-state_part_in_r²SCAN_eV": -0.03, "final-state_part_in_r²SCAN_eV": -0.14}], "in_r²SCAN": {"bader_charge_without_and_with_the_hole_e": [0.08, -0.36], "correction_for_the_hole's_images_already_included_eV": 0.0}}, {"line": "Mo 3d5/2", "atom": "Mo4", "which_is": "surface Mo bonded to 10 Mo, and to B of the species", "atoms_like_it_with_itself": 1, "bond_lengths_ang": {"Mo": "2.66 to 3.16", "species B": [2.67]}, "height_over_the_clean_face's_outermost_heavy_atom_ang": 0.0, "binding_energy_eV": {"r²SCAN": 227.74, "RPBE": 227.72, "PBEsol": 227.72}, "shifts": [{"from": "the substrate's own line", "eV": {"r²SCAN": -0.16, "RPBE": -0.18, "PBEsol": -0.17}, "initial-state_part_in_r²SCAN_eV": -0.02, "final-state_part_in_r²SCAN_eV": -0.14}], "in_r²SCAN": {"bader_charge_without_and_with_the_hole_e": [0.1, -0.34], "correction_for_the_hole's_images_already_included_eV": 0.0}}], "agreement_of_the_functionals": {"shifts_whose_sign_they_agree_on": 3, "shifts_whose_sign_they_disagree_on": 0, "other_shifts_within_0.1_eV_of_zero_in_one_or_more": 1, "their_mean_span": "0.09 eV, or 6% of the shifts' mean size"}, "clean_face's_top_atoms'_binding_energies_in_r²SCAN_eV": ["Mo bonded to 10 Mo, 0.0 Å deep: 227.71", "Mo bonded to 14 Mo, 2.1 Å deep: 228.03"], "structure": {"about": "In Å, with z along the outward normal. The atoms with lines are numbered, and the rest of the species and the slab's nearest atoms follow.", "cell_ang": [[10.891, 0.0, 0.0], [-3.63, 10.268, 0.0], [0.0, 0.0, 19.0]], "atoms": ["B1 0.00 0.00 0.00", "Mo2 -0.93 -1.30 -1.43", "Mo3 -2.73 3.85 -1.47", "Mo4 1.82 -1.29 -1.48", "H -0.59 -0.91 0.60", "H 0.64 0.88 0.60", "H -3.10 2.20 -0.36", "Mo 0.91 1.31 -1.43", "Mo -1.81 1.28 -1.46", "Mo 0.89 -2.56 -3.62", "Mo 2.71 0.01 -3.62", "Mo -3.63 2.57 -3.62", "Mo -1.82 5.15 -3.64", "Mo 2.70 -3.84 -1.50", "Mo 4.52 -1.26 -1.50", "Mo -1.83 -2.57 -3.64", "Mo -3.63 6.40 -1.50", "Mo -0.01 3.87 -1.50", "Mo -3.65 -1.28 -1.50", "Mo 0.00 0.00 -3.64", "Mo -5.48 3.88 -1.49", "Mo 3.62 -2.56 -3.62", "Mo -0.91 2.57 -3.61", "Mo -4.54 5.14 -3.62", "Mo -2.72 0.00 -3.61", "Mo -2.74 -3.85 -1.49", "Mo -4.54 1.29 -1.47", "Mo 3.65 1.29 -1.50"]}, "run_times": ["the ground state of a slab in VASP, in PBEsol and then RPBE and then r²SCAN (68 atoms): 2,304 s on 16 vCPUs (AMD EPYC).", "a core hole of a slab in VASP, in PBEsol and then RPBE and then r²SCAN, 4 runs (68 atoms): 2,197 to 5,274 s each on 16 vCPUs (AMD EPYC)."]}